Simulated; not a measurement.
{"formula": "Mg5CuIn4", "space_group": "P4/mmm", "property": "orbital make-up of the electronic states", "method": {"name": "r²SCAN, with Löwdin's projections of the states", "program": "our DFT code", "known_error": "In our tests on 61 crystals, our DFT code and VASP agreed within 0.05 eV on a centre and 1 point on a share nine times in ten, but another choice of orbitals often changes a share by 10 to 60% of itself, and typically moves a centre by 0.1 eV, or by 0.3 for an early metal's d and 0.7 for a metal's p."}, "notes": ["Our DFT code projects the states on free atoms' orbitals, made orthogonal by Löwdin's method, and our own script averages over energy, so counts and shares are approximate.", "A shell's centre is the mean energy of the middle 80% of its filled states, over all its element's atoms, and its marks are the means around their 10% and 90% points. Its count includes its share of the bonds, so a formally empty shell has one too.", "Energies are from the Fermi level, and states are counted down to −12 eV, or −17 for In 5s and In 5p. A shell may have gaps between its marks, so its centre is a mean and needn't be a level. Weight in a distant band can pull a mark far out, and the centre too.", "Densities of states are of both spins, and are converged to about 5%, except beside narrow peaks and in dips. Those at the Fermi level are averaged over about 0.1 eV, so beside a steep edge they take in its tail.", "These states are calculated without spin–orbit coupling, which would split In 5p."], "caution": "Some of these results are doubtful; see the notes after them.", "values": {"filled_shells": {"Cu 3d": {"electrons_per_atom": 9.9, "centre_eV": -3.27, "lower_mark_eV": -3.8, "upper_mark_eV": -2.7}, "In 5s": {"electrons_per_atom": 1.4, "centre_eV": -5.46, "lower_mark_eV": -8.5, "upper_mark_eV": -1.4}, "In 5p": {"electrons_per_atom": 2.8, "centre_eV": -3.05, "lower_mark_eV": -6.8, "upper_mark_eV": -0.6}}, "states_at_the_fermi_level_per_eV_per_atom": 0.37, "mean_states_per_eV_per_atom_in_ranges_from_the_fermi_level": {"−1.5 to 0 eV": 0.35, "−0.3 to 0 eV": 0.36, "0 to 0.3 eV": 0.36, "0 to 1.5 eV": 0.36}, "shares_at_the_fermi_level_percent": {"In 5p": 46, "In 5s": 13, "Cu 3d": 1, "the rest": 40}, "states_at_the_fermi_level_per_eV_per_atom_of_its_element": {"Cu 3d": 0.051, "In 5s": 0.12, "In 5p": 0.42}}, "structure": {"cell": {"a": 3.216, "c": 20.479}, "sites": [["Mg", "1a", 0, 0, 0], ["Mg", "2g", 0, 0, 0.2149], ["Mg", "2g", 0, 0, 0.4269], ["Cu", "1d", 0.5, 0.5, 0.5], ["In", "2h", 0.5, 0.5, 0.1071], ["In", "2h", 0.5, 0.5, 0.3201]], "relaxed_in": "r²SCAN", "starting_structure": "a calculated one from the Alexandria database"}, "ground_state": {"method": "r²SCAN", "program": "our DFT code", "energy_above_hull_meV_per_atom": 22, "magnetic_order": "none"}, "notes_on_the_results": {"notes": ["Within 1.5 eV of the Fermi level the density of states, per eV and atom and averaged over about 0.1 eV, is highest (0.38) at the upper end of that range. Within 1.5 eV of the Fermi level it is lowest (0.31) at −0.80 eV.", "The rest of the states lies in shells that aren't named, such as most elements' outer s, or in no orbital, as between the atoms. At the Fermi level it is so large that the named shells are a poor description. Most metals' empty p shells aren't projected on, so their neighbours' counts and shares take in part of that weight."]}, "run_times": {"this_property": ["Our DFT code, r²SCAN single point with density of states (10 atoms, 363 k-points, 1,600-point k-mesh for the density of states): 21 s on 16 vCPUs (AMD EPYC)."]}}